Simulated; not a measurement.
{"material": "HfRh₃ on AlP(001)", "family": "metallic compounds on III–V and II–VI semiconductors", "design": {"semiconductor": "AlP", "face": "(001)", "contact": "HfRh3"}, "name": "HfRh₃ on AlP(001)", "semiconductor": "AlP", "semiconductor_face": "(001)", "contact": "HfRh3", "contact_structure": "relaxed from COD 1537856", "contact_space_group": "Pm-3m", "spin": "none, so any magnetic order is left out", "terminating_element": null, "segregated_element": null, "method": "Periodic cells of alternating semiconductor and contact, each with two interfaces and its own orientation of the contact, which takes the strain. The learned potential PET-MAD chose each cell's endings and arrangement. Our DFT code then relaxed all but the semiconductor's middle in r²SCAN (PAW, 480 eV). A barrier joins r²SCAN's Fermi level to the bulk's HSE06 band edges through the electrostatic potential in that middle, with spin–orbit coupling in the valence edge. It and the interface energy are means of the cell's two interfaces. The interface energy is against the bulk semiconductor and the strained contact, whose strain energy is the learned potential's, at the chemical potentials given, which are in the middle of any range that is left free, and against the pure element for any added atoms. That with no reservoir has each cell at the potentials that favour it least, of those that the two crystals allow. A relaxation has settled once its forces are under 0.12 eV/Å and the next step promises under 0.03 eV, or once they are under 0.35 eV/Å and two steps have gained under 0.03 eV.", "check_against_measurements": {"summary": "This method failed its comparison with measurements on such contacts. Against 47 published barriers of cleanly laid contacts on III–V crystals, nearly all pure metals and two on an antimony-covered face, it was 0.30 eV off (root mean square), and 0.19 eV too low on average. The difference between two contacts on one crystal was 0.22 eV off, which is worse than the 0.17 eV of predicting none, though the difference between two semiconductors under one metal did beat that. These compounds, the ordered alloys and interface energies are unchecked. So these values are this method's, and aren't known to be a real contact's.", "properties": {}}, "notes": ["every interface is clean and at 0 K; the search lets the outer 3 to 4 Å of each crystal mix, which for a reactive metal can take up most or all of the contact, as that may be only 11 Å thick", "the search is short and can miss the lowest arrangement, and the barriers have no image lowering or band bending", "the k-mesh is shifted to leave out the zone's centre, so states at a band's very edge aren't sampled; a negative barrier means that the Fermi level lies in the band, and its size is rough", "VASP supplied the band edges' small steps from the k-mesh to the true extrema, and the spin–orbit shift"], "caution": "Some of these results are doubtful; see the notes after them.", "electron_barrier_eV": 0.73, "hole_barrier_eV": 1.53, "hse06_band_gap_eV": 2.26, "interface_energy_J_per_m2": 0.2, "interface_energy_with_no_reservoir_J_per_m2": 0.98, "values_are": "means over the cells", "cells_without_a_result": 0, "barrier_standard_error_eV": 0.14, "barrier_standard_error_is": "from the difference between a cell's two interfaces", "chemical_potentials_against_the_elements_eV": {"Al": -0.75, "P": -0.75, "Hf": -1.56, "Rh": -0.52}, "cells": [{"contact_face": "(100)", "contact_strains_percent": [-1.2, -1.2], "area_angstrom2": 59.9, "formula": "Al32Hf12P36Rh44", "electron_barrier_eV": 0.67, "hole_barrier_eV": 1.58, "interface_energy_J_per_m2": 0.05, "k_mesh": [4, 4, 1], "largest_force_eV_per_angstrom": 0.053, "relaxation_settled": true, "thickest_mixed_layer_angstrom": 0.0, "contact_atoms": 56, "contact_atoms_over_3.6_angstrom_from_the_semiconductors": 32, "structure_from_the_learned_potential": {"lattice_angstrom": [[7.738, 0.0, 0.0], [0.0, 7.738, 0.0], [3.868, -3.866, 36.419]], "species": ["Rh", "Rh", "Rh", "Rh", "Hf", "Hf", "Hf", "Hf", "Rh", "Rh", "Rh", "Rh", "Rh", "Rh", "Rh", "Rh", "P", "P", "P", "P", "Al", "Al", "Al", "Al", "P", "P", "P", "P", "Al", "Al", "Al", "Al", "P", "P", "P", "P", "Al", "Al", "Al", "Al", "P", "P", "P", "P", "Al", "Al", "Al", "Al", "P", "P", "P", "P", "Al", "Al", "Al", "Al", "P", "P", "P", "P", "Al", "Al", "Al", "Al", "P", "P", "P", "P", "Al", "Al", "Al", "Al", "P", "P", "P", "P", "Al", "Al", "Al", "Al", "P", "P", "P", "P", "Rh", "Rh", "Rh", "Rh", "Rh", "Rh", "Rh", "Rh", "Hf", "Hf", "Hf", "Hf", "Rh", "Rh", "Rh", "Rh", "Rh", "Rh", "Rh", "Rh", "Rh", "Rh", "Rh", "Rh", "Hf", "Hf", "Hf", "Hf", "Rh", "Rh", "Rh", "Rh", "Rh", "Rh", "Rh", "Rh", "Rh", "Rh", "Rh", "Rh"], "cartesian_positions_angstrom": [[0.004, 1.933, -13.576], [0.004, 5.803, -13.576], [3.873, 5.803, -13.576], [3.873, 1.933, -13.576], [1.937, 7.738, -13.548], [1.937, 3.869, -13.548], [5.806, 3.869, -13.548], [5.806, 7.738, -13.548], [3.873, 3.866, -11.522], [0.004, 7.735, -11.522], [0.003, 3.866, -11.522], [3.873, 7.735, -11.522], [5.807, 5.801, -11.48], [5.807, 1.932, -11.48], [1.938, 1.932, -11.48], [1.938, 5.801, -11.48], [0.002, 1.931, -10.308], [0.002, 5.8, -10.308], [3.872, 1.931, -10.308], [3.872, 5.8, -10.308], [5.807, 5.806, -8.87], [5.807, 1.936, -8.87], [1.938, 5.805, -8.87], [1.938, 1.936, -8.87], [5.802, 7.74, -7.525], [1.936, 7.74, -7.526], [5.802, 3.871, -7.525], [1.935, 3.87, -7.526], [3.869, 3.87, -6.15], [3.869, 0.001, -6.15], [0.001, 3.87, -6.151], [0.001, 0.0, -6.151], [3.869, 5.804, -4.788], [3.869, 1.935, -4.788], [0.0, 5.804, -4.788], [0.0, 1.935, -4.788], [5.804, 1.935, -3.42], [5.804, 5.804, -3.42], [1.935, 1.935, -3.42], [1.935, 5.804, -3.42], [5.804, 3.869, -2.052], [5.804, 0.0, -2.052], [1.935, 3.869, -2.052], [1.935, 0.0, -2.052], [0.0, 0.0, -0.684], [0.0, 3.869, -0.684], [3.869, 0.0, -0.684], [3.869, 3.869, -0.684], [0.0, 1.935, 0.684], [0.0, 5.804, 0.684], [3.869, 1.935, 0.684], [3.869, 5.804, 0.684], [1.935, 5.804, 2.052], [1.935, 1.935, 2.052], [5.804, 5.804, 2.052], [5.804, 1.935, 2.052], [1.935, 0.0, 3.42], [1.935, 3.869, 3.42], [5.804, 0.0, 3.42], [5.804, 3.869, 3.42], [3.869, 3.869, 4.788], [3.869, 0.0, 4.788], [7.738, 3.869, 4.788], [7.738, 0.0, 4.788], [3.869, 5.804, 6.166], [3.869, 1.934, 6.166], [7.738, 5.804, 6.166], [7.738, 1.934, 6.166], [1.934, 1.934, 7.529], [5.804, 5.803, 7.529], [1.934, 5.803, 7.53], [5.804, 1.934, 7.53], [1.935, -0.001, 8.903], [5.804, 7.737, 8.903], [5.804, 3.868, 8.903], [1.934, 3.868, 8.903], [3.87, 7.734, 10.249], [0.0, 7.734, 10.249], [3.87, 3.865, 10.249], [7.739, 3.865, 10.249], [0.001, 1.931, 11.688], [3.87, 1.931, 11.688], [0.001, 5.8, 11.688], [3.87, 5.8, 11.688], [3.87, 7.735, 12.859], [0.001, 3.866, 12.859], [0.002, 7.735, 12.86], [3.871, 3.866, 12.86], [5.804, 1.933, 12.9], [1.935, 1.934, 12.9], [5.804, 5.803, 12.9], [1.935, 5.803, 12.9], [5.805, 3.869, 14.93], [5.805, 7.738, 14.93], [1.936, 3.869, 14.93], [1.935, 0.0, 14.93], [0.003, 1.934, 14.962], [3.872, 1.933, 14.962], [3.872, 5.803, 14.962], [0.003, 5.803, 14.962], [3.871, 7.737, 16.92], [3.871, 3.868, 16.92], [0.002, 7.737, 16.92], [0.002, 3.868, 16.92], [1.937, 1.933, 16.926], [1.937, 5.802, 16.926], [5.806, 1.933, 16.926], [5.806, 5.802, 16.926], [1.935, 0.001, 18.9], [1.935, 3.87, 18.9], [5.804, 0.001, 18.9], [5.804, 3.87, 18.9], [3.871, 1.935, 18.903], [3.871, 5.804, 18.903], [0.002, 1.935, 18.903], [0.002, 5.804, 18.903], [3.871, 7.738, 20.874], [3.871, 3.869, 20.874], [0.002, 7.738, 20.874], [0.002, 3.869, 20.874], [1.938, 1.934, 20.88], [1.938, 5.804, 20.88], [5.807, 1.934, 20.88], [5.807, 5.804, 20.88]]}, "structure_relaxed_in_r2scan": {"lattice_angstrom": [[7.738, 0.0, 0.0], [0.0, 7.738, 0.0], [3.868, -3.868, 36.395]], "species": ["Rh", "Rh", "Rh", "Rh", "Hf", "Hf", "Hf", "Hf", "Rh", "Rh", "Rh", "Rh", "Rh", "Rh", "Rh", "Rh", "P", "P", "P", "P", "Al", "Al", "Al", "Al", "P", "P", "P", "P", "Al", "Al", "Al", "Al", "P", "P", "P", "P", "Al", "Al", "Al", "Al", "P", "P", "P", "P", "Al", "Al", "Al", "Al", "P", "P", "P", "P", "Al", "Al", "Al", "Al", "P", "P", "P", "P", "Al", "Al", "Al", "Al", "P", "P", "P", "P", "Al", "Al", "Al", "Al", "P", "P", "P", "P", "Al", "Al", "Al", "Al", "P", "P", "P", "P", "Rh", "Rh", "Rh", "Rh", "Rh", "Rh", "Rh", "Rh", "Hf", "Hf", "Hf", "Hf", "Rh", "Rh", "Rh", "Rh", "Rh", "Rh", "Rh", "Rh", "Rh", "Rh", "Rh", "Rh", "Hf", "Hf", "Hf", "Hf", "Rh", "Rh", "Rh", "Rh", "Rh", "Rh", "Rh", "Rh", "Rh", "Rh", "Rh", "Rh"], "cartesian_positions_angstrom": [[0.003, 1.932, -13.579], [0.003, 5.802, -13.579], [3.872, 5.802, -13.579], [3.872, 1.932, -13.579], [1.937, 7.736, -13.539], [1.937, 3.867, -13.539], [5.806, 3.867, -13.539], [5.806, 7.736, -13.539], [3.872, 3.867, -11.571], [0.003, 7.736, -11.571], [0.003, 3.867, -11.571], [3.872, 7.736, -11.571], [5.806, 5.802, -11.5], [5.806, 1.933, -11.5], [1.937, 1.933, -11.5], [1.937, 5.802, -11.5], [0.002, 1.932, -10.326], [0.002, 5.802, -10.326], [3.872, 1.932, -10.326], [3.872, 5.802, -10.326], [5.806, 5.804, -8.883], [5.806, 1.935, -8.883], [1.937, 5.804, -8.883], [1.937, 1.935, -8.883], [5.805, 7.739, -7.529], [1.936, 7.739, -7.529], [5.805, 3.87, -7.529], [1.936, 3.87, -7.529], [3.87, 3.869, -6.158], [3.87, 0.0, -6.158], [0.001, 3.869, -6.158], [0.001, 0.0, -6.158], [3.869, 5.804, -4.788], [3.869, 1.935, -4.788], [0.0, 5.804, -4.788], [0.0, 1.935, -4.788], [5.804, 1.935, -3.42], [5.804, 5.804, -3.42], [1.935, 1.935, -3.42], [1.935, 5.804, -3.42], [5.804, 3.869, -2.052], [5.804, 0.0, -2.052], [1.935, 3.869, -2.052], [1.935, 0.0, -2.052], [0.0, 0.0, -0.684], [0.0, 3.869, -0.684], [3.869, 0.0, -0.684], [3.869, 3.869, -0.684], [0.0, 1.935, 0.684], [0.0, 5.804, 0.684], [3.869, 1.935, 0.684], [3.869, 5.804, 0.684], [1.935, 5.804, 2.052], [1.935, 1.935, 2.052], [5.804, 5.804, 2.052], [5.804, 1.935, 2.052], [1.935, 0.0, 3.42], [1.935, 3.869, 3.42], [5.804, 0.0, 3.42], [5.804, 3.869, 3.42], [3.869, 3.869, 4.788], [3.869, 0.0, 4.788], [7.738, 3.869, 4.788], [7.738, 0.0, 4.788], [3.87, 5.804, 6.162], [3.87, 1.934, 6.162], [7.739, 5.804, 6.162], [7.739, 1.934, 6.162], [1.935, 1.934, 7.533], [5.804, 5.803, 7.533], [1.935, 5.803, 7.533], [5.804, 1.934, 7.533], [1.935, -0.001, 8.907], [5.804, 7.738, 8.907], [5.804, 3.868, 8.907], [1.935, 3.868, 8.907], [3.87, 7.737, 10.262], [0.0, 7.737, 10.262], [3.869, 3.868, 10.262], [7.739, 3.868, 10.262], [0.001, 1.934, 11.708], [3.87, 1.934, 11.708], [0.001, 5.803, 11.708], [3.87, 5.803, 11.708], [3.87, 7.738, 12.881], [0.001, 3.868, 12.881], [0.001, 7.738, 12.881], [3.87, 3.868, 12.881], [5.805, 1.934, 12.953], [1.936, 1.934, 12.953], [5.805, 5.803, 12.953], [1.936, 5.803, 12.953], [5.805, 3.868, 14.922], [5.805, 7.738, 14.922], [1.936, 3.868, 14.922], [1.936, -0.001, 14.922], [0.002, 1.934, 14.962], [3.871, 1.934, 14.962], [3.871, 5.803, 14.962], [0.002, 5.803, 14.962], [3.871, 7.738, 16.928], [3.871, 3.868, 16.928], [0.002, 7.738, 16.928], [0.002, 3.868, 16.928], [1.936, 1.934, 16.912], [1.936, 5.803, 16.912], [5.806, 1.934, 16.912], [5.806, 5.803, 16.912], [1.936, -0.0, 18.889], [1.936, 3.869, 18.889], [5.805, -0.0, 18.889], [5.805, 3.869, 18.89], [3.871, 1.934, 18.89], [3.871, 5.803, 18.89], [0.002, 1.934, 18.89], [0.002, 5.803, 18.89], [3.871, 7.738, 20.867], [3.871, 3.869, 20.867], [0.002, 7.738, 20.867], [0.002, 3.869, 20.867], [1.936, 1.934, 20.852], [1.936, 5.803, 20.852], [5.806, 1.934, 20.852], [5.806, 5.803, 20.852]]}}, {"contact_face": "(100)", "contact_strains_percent": [-1.2, -1.2], "area_angstrom2": 74.9, "formula": "Al45Hf16P49Rh53", "electron_barrier_eV": 0.78, "hole_barrier_eV": 1.47, "interface_energy_J_per_m2": 0.36, "rough_electron_barriers_at_the_semiconductors_upper_and_lower_faces_from_the_field_in_its_middle_eV": [1.06, 0.51], "k_mesh": [4, 4, 1], "largest_force_eV_per_angstrom": 0.106, "relaxation_settled": true, "thickest_mixed_layer_angstrom": 2.4, "contact_atoms": 69, "contact_atoms_over_3.6_angstrom_from_the_semiconductors": 31, "structure_from_the_learned_potential": {"lattice_angstrom": [[3.869, 7.738, 0.0], [-7.738, 3.869, 0.0], [3.226, 1.725, 38.51]], "species": ["Hf", "Hf", "Hf", "Rh", "Hf", "Hf", "Rh", "Rh", "Rh", "Rh", "Rh", "Rh", "P", "P", "Rh", "P", "Rh", "Rh", "P", "Rh", "Rh", "P", "Rh", "Hf", "Al", "Al", "Rh", "Al", "Al", "Al", "P", "P", "P", "P", "P", "Al", "Al", "Al", "Al", "Al", "P", "P", "P", "P", "P", "Al", "Al", "Al", "Al", "Al", "P", "P", "P", "P", "P", "Al", "Al", "Al", "Al", "Al", "P", "P", "P", "P", "P", "Al", "Al", "Al", "Al", "Al", "P", "P", "P", "P", "P", "Al", "Al", "Al", "Al", "Al", "P", "P", "P", "P", "P", "Al", "Al", "Al", "Al", "Al", "P", "P", "P", "P", "P", "Al", "Al", "Al", "Al", "Al", "P", "P", "P", "P", "P", "Al", "Al", "Al", "Rh", "Al", "Al", "Rh", "Rh", "Rh", "Rh", "P", "P", "Rh", "Rh", "Rh", "Rh", "P", "P", "Hf", "Rh", "Rh", "Hf", "Hf", "Rh", "Rh", "Rh", "Hf", "Hf", "Rh", "Rh", "Rh", "Rh", "Rh", "Rh", "Rh", "Rh", "Rh", "Rh", "Hf", "Hf", "Hf", "Hf", "Hf", "Rh", "Rh", "Rh", "Rh", "Rh", "Rh", "Rh", "Rh", "Rh", "Rh", "Rh", "Rh", "Rh", "Rh", "Rh"], "cartesian_positions_angstrom": [[-6.999, 4.174, -16.233], [-0.748, 8.734, -16.184], [-1.575, 3.328, -16.153], [-3.446, 9.14, -16.14], [-3.887, 6.418, -16.13], [1.571, 5.699, -16.139], [1.921, 8.38, -16.112], [-4.303, 3.676, -16.123], [1.161, 2.998, -16.084], [-1.169, 6.046, -16.064], [3.21, 6.982, -14.129], [0.456, 7.229, -14.085], [-2.582, 9.761, -14.118], [-2.035, 5.341, -14.017], [-0.566, 1.959, -13.996], [-3.533, 3.751, -14.009], [-4.825, 8.13, -13.947], [0.112, 4.554, -13.921], [-6.105, 6.372, -13.889], [-2.147, 7.628, -13.789], [-5.756, 4.141, -13.566], [1.881, 8.341, -12.772], [-2.655, 2.673, -12.202], [1.733, 5.796, -12.172], [-0.56, 7.856, -11.841], [-3.635, 7.671, -11.838], [-1.789, 5.633, -11.724], [-7.449, 3.934, -11.756], [-0.425, 3.527, -11.759], [-4.517, 4.083, -11.509], [-3.89, 9.652, -10.386], [-0.109, 9.674, -10.317], [-3.893, 5.924, -10.236], [0.088, 5.828, -10.21], [0.059, 1.862, -10.19], [-1.968, 1.905, -8.953], [-2.001, 9.704, -8.909], [-1.915, 5.78, -8.9], [1.998, 5.797, -8.836], [-5.802, 5.839, -8.805], [-1.945, 3.843, -7.563], [-1.93, 7.743, -7.568], [1.933, 7.75, -7.527], [-5.809, 3.865, -7.509], [-5.788, 7.759, -7.469], [-0.006, 7.739, -6.158], [-3.862, 3.862, -6.149], [-3.839, 7.74, -6.135], [-0.008, 0.005, -6.139], [-0.021, 3.871, -6.148], [0.0, 9.673, -4.788], [-3.869, 5.804, -4.788], [-3.869, 9.673, -4.788], [0.0, 1.935, -4.788], [0.0, 5.804, -4.788], [1.935, 5.804, -3.42], [-1.935, 1.935, -3.42], [-1.935, 5.804, -3.42], [-1.935, 9.673, -3.42], [-5.804, 5.804, -3.42], [1.935, 7.738, -2.052], [-1.935, 3.869, -2.052], [-1.935, 7.738, -2.052], [-5.804, 3.869, -2.052], [1.935, 3.869, -2.052], [-3.869, 7.738, -0.684], [0.0, 0.0, -0.684], [0.0, 3.869, -0.684], [0.0, 7.738, -0.684], [-3.869, 3.869, -0.684], [-3.869, 9.673, 0.684], [0.0, 1.935, 0.684], [0.0, 5.804, 0.684], [-3.869, 1.935, 0.684], [-3.869, 5.804, 0.684], [-1.935, 5.804, 2.052], [-1.935, 9.673, 2.052], [-5.804, 5.804, 2.052], [1.935, 5.804, 2.052], [-1.935, 1.935, 2.052], [-1.935, 7.738, 3.42], [-5.804, 3.869, 3.42], [1.935, 3.869, 3.42], [1.935, 7.738, 3.42], [-1.935, 3.869, 3.42], [0.0, 3.869, 4.788], [0.0, 7.738, 4.788], [-3.869, 3.869, 4.788], [-3.869, 7.738, 4.788], [0.0, 0.0, 4.788], [-0.07, 5.801, 6.163], [-3.89, 1.938, 6.136], [-3.83, 5.801, 6.179], [-3.876, 9.662, 6.158], [0.047, 1.944, 6.163], [1.876, 5.774, 7.463], [-1.934, 1.961, 7.46], [-1.94, 9.708, 7.535], [-5.746, 5.844, 7.559], [-1.95, 5.823, 7.643], [2.017, 7.723, 8.729], [1.942, 3.921, 8.883], [-2.076, 3.816, 8.918], [-1.892, 7.812, 8.981], [-5.775, 3.896, 8.973], [0.256, 7.825, 10.22], [-3.982, 8.332, 10.239], [3.836, 7.748, 10.27], [-6.385, 6.111, 10.434], [-3.933, 3.506, 10.456], [-1.122, 3.037, 10.911], [-1.809, 8.152, 11.5], [-0.02, 5.582, 12.008], [0.743, 9.305, 12.138], [-3.974, 9.99, 12.15], [1.722, 7.125, 12.288], [0.93, 3.4, 12.31], [-4.481, 7.236, 12.435], [-0.328, 1.252, 12.424], [-5.407, 4.6, 12.44], [-2.678, 4.263, 12.492], [-1.454, 10.118, 12.565], [-2.111, 6.365, 12.691], [1.706, 5.106, 14.393], [-6.484, 6.306, 14.433], [2.033, 7.796, 14.451], [-1.472, 2.763, 14.472], [-0.652, 8.126, 14.487], [-3.31, 8.561, 14.463], [-4.198, 3.069, 14.49], [-1.102, 5.468, 14.566], [-6.88, 3.575, 14.573], [-3.845, 5.773, 14.642], [-5.328, 4.664, 16.494], [0.133, 3.921, 16.423], [-2.207, 7.009, 16.48], [-4.535, 10.096, 16.42], [-2.991, 1.582, 16.431], [-2.593, 4.274, 16.486], [-4.922, 7.427, 16.434], [0.509, 6.615, 16.418], [-1.821, 9.69, 16.458], [-0.281, 1.235, 16.451], [-3.758, 5.851, 18.439], [1.66, 5.086, 18.429], [-0.659, 8.161, 18.442], [-6.866, 3.521, 18.442], [-1.43, 2.745, 18.432], [-4.145, 3.114, 18.449], [-6.452, 6.245, 18.435], [-1.038, 5.457, 18.438], [-3.376, 8.562, 18.442], [2.044, 7.778, 18.43], [-5.295, 4.686, 20.412], [0.118, 3.912, 20.412], [-2.205, 7.019, 20.428], [-4.542, 10.122, 20.429], [-2.978, 1.564, 20.455], [-2.592, 4.278, 20.395], [-4.923, 7.422, 20.421], [0.489, 6.612, 20.442], [-1.821, 9.694, 20.438], [-0.268, 1.204, 20.415]]}, "structure_relaxed_in_r2scan": {"lattice_angstrom": [[3.869, 7.738, 0.0], [-7.738, 3.869, 0.0], [3.243, 1.721, 38.513]], "species": ["Hf", "Hf", "Hf", "Rh", "Hf", "Hf", "Rh", "Rh", "Rh", "Rh", "Rh", "Rh", "P", "P", "Rh", "P", "Rh", "Rh", "P", "Rh", "Rh", "P", "Rh", "Hf", "Al", "Al", "Rh", "Al", "Al", "Al", "P", "P", "P", "P", "P", "Al", "Al", "Al", "Al", "Al", "P", "P", "P", "P", "P", "Al", "Al", "Al", "Al", "Al", "P", "P", "P", "P", "P", "Al", "Al", "Al", "Al", "Al", "P", "P", "P", "P", "P", "Al", "Al", "Al", "Al", "Al", "P", "P", "P", "P", "P", "Al", "Al", "Al", "Al", "Al", "P", "P", "P", "P", "P", "Al", "Al", "Al", "Al", "Al", "P", "P", "P", "P", "P", "Al", "Al", "Al", "Al", "Al", "P", "P", "P", "P", "P", "Al", "Al", "Al", "Rh", "Al", "Al", "Rh", "Rh", "Rh", "Rh", "P", "P", "Rh", "Rh", "Rh", "Rh", "P", "P", "Hf", "Rh", "Rh", "Hf", "Hf", "Rh", "Rh", "Rh", "Hf", "Hf", "Rh", "Rh", "Rh", "Rh", "Rh", "Rh", "Rh", "Rh", "Rh", "Rh", "Hf", "Hf", "Hf", "Hf", "Hf", "Rh", "Rh", "Rh", "Rh", "Rh", "Rh", "Rh", "Rh", "Rh", "Rh", "Rh", "Rh", "Rh", "Rh", "Rh"], "cartesian_positions_angstrom": [[-7.006, 4.179, -16.235], [-0.738, 8.736, -16.189], [-1.596, 3.315, -16.158], [-3.466, 9.108, -16.124], [-3.897, 6.41, -16.143], [1.562, 5.703, -16.14], [1.924, 8.396, -16.096], [-4.34, 3.648, -16.048], [1.125, 3.011, -16.078], [-1.163, 6.062, -16.055], [3.202, 6.979, -14.132], [0.45, 7.233, -14.084], [-2.58, 9.772, -14.145], [-2.041, 5.358, -14.03], [-0.579, 1.979, -13.999], [-3.535, 3.801, -13.967], [-4.887, 8.102, -13.966], [0.071, 4.564, -13.921], [-6.098, 6.298, -13.934], [-2.174, 7.637, -13.847], [-5.754, 4.097, -13.524], [1.895, 8.329, -12.762], [-2.612, 2.687, -12.196], [1.735, 5.783, -12.154], [-0.568, 7.885, -11.863], [-3.651, 7.677, -11.859], [-1.743, 5.704, -11.718], [-7.463, 3.926, -11.719], [-0.378, 3.574, -11.719], [-4.517, 4.045, -11.464], [-3.89, 9.64, -10.372], [-0.094, 9.65, -10.317], [-3.896, 5.921, -10.265], [0.099, 5.767, -10.21], [0.059, 1.86, -10.18], [-1.968, 1.897, -8.956], [-1.986, 9.705, -8.91], [-1.931, 5.779, -8.928], [1.995, 5.795, -8.84], [-5.785, 5.853, -8.814], [-1.949, 3.843, -7.573], [-1.93, 7.74, -7.571], [1.938, 7.746, -7.525], [-5.806, 3.875, -7.515], [-5.784, 7.762, -7.464], [-0.005, 7.738, -6.166], [-3.861, 3.863, -6.159], [-3.835, 7.737, -6.142], [-0.002, 0.006, -6.147], [-0.024, 3.87, -6.159], [0.0, 9.673, -4.788], [-3.869, 5.804, -4.788], [-3.869, 9.673, -4.788], [0.0, 1.935, -4.788], [0.0, 5.804, -4.788], [1.935, 5.804, -3.42], [-1.935, 1.935, -3.42], [-1.935, 5.804, -3.42], [-1.935, 9.673, -3.42], [-5.804, 5.804, -3.42], [1.935, 7.738, -2.052], [-1.935, 3.869, -2.052], [-1.935, 7.738, -2.052], [-5.804, 3.869, -2.052], [1.935, 3.869, -2.052], [-3.869, 7.738, -0.684], [0.0, 0.0, -0.684], [0.0, 3.869, -0.684], [0.0, 7.738, -0.684], [-3.869, 3.869, -0.684], [-3.869, 9.673, 0.684], [0.0, 1.935, 0.684], [0.0, 5.804, 0.684], [-3.869, 1.935, 0.684], [-3.869, 5.804, 0.684], [-1.935, 5.804, 2.052], [-1.935, 9.673, 2.052], [-5.804, 5.804, 2.052], [1.935, 5.804, 2.052], [-1.935, 1.935, 2.052], [-1.935, 7.738, 3.42], [-5.804, 3.869, 3.42], [1.935, 3.869, 3.42], [1.935, 7.738, 3.42], [-1.935, 3.869, 3.42], [0.0, 3.869, 4.788], [0.0, 7.738, 4.788], [-3.869, 3.869, 4.788], [-3.869, 7.738, 4.788], [0.0, 0.0, 4.788], [-0.065, 5.803, 6.16], [-3.898, 1.94, 6.132], [-3.823, 5.804, 6.157], [-3.873, 9.67, 6.152], [0.042, 1.942, 6.162], [1.885, 5.784, 7.464], [-1.944, 1.966, 7.458], [-1.944, 9.732, 7.537], [-5.732, 5.85, 7.534], [-1.953, 5.83, 7.631], [2.004, 7.733, 8.733], [1.921, 3.908, 8.865], [-2.109, 3.825, 8.894], [-1.92, 7.832, 8.958], [-5.762, 3.927, 8.982], [0.204, 7.879, 10.185], [-3.994, 8.333, 10.226], [3.842, 7.759, 10.254], [-6.472, 6.167, 10.452], [-3.929, 3.49, 10.48], [-1.138, 3.035, 10.87], [-1.865, 8.127, 11.512], [0.036, 5.562, 12.01], [0.712, 9.301, 12.133], [-4.003, 9.996, 12.129], [1.717, 7.185, 12.334], [0.89, 3.372, 12.392], [-4.542, 7.227, 12.425], [-0.329, 1.23, 12.431], [-5.414, 4.553, 12.417], [-2.606, 4.243, 12.498], [-1.524, 10.06, 12.631], [-2.048, 6.338, 12.708], [1.733, 5.099, 14.421], [-6.468, 6.278, 14.441], [2.038, 7.81, 14.47], [-1.472, 2.75, 14.5], [-0.651, 8.109, 14.52], [-3.29, 8.562, 14.394], [-4.182, 3.078, 14.473], [-1.065, 5.446, 14.556], [-6.875, 3.569, 14.599], [-3.834, 5.77, 14.625], [-5.317, 4.668, 16.491], [0.14, 3.914, 16.434], [-2.204, 7.0, 16.469], [-4.532, 10.094, 16.427], [-3.0, 1.575, 16.45], [-2.593, 4.276, 16.478], [-4.91, 7.421, 16.43], [0.518, 6.597, 16.424], [-1.824, 9.684, 16.465], [-0.281, 1.228, 16.467], [-3.745, 5.849, 18.44], [1.66, 5.08, 18.439], [-0.65, 8.149, 18.446], [-6.851, 3.513, 18.444], [-1.426, 2.737, 18.441], [-4.136, 3.11, 18.452], [-6.444, 6.243, 18.441], [-1.03, 5.45, 18.443], [-3.363, 8.559, 18.443], [2.057, 7.774, 18.445], [-5.279, 4.673, 20.417], [0.111, 3.906, 20.416], [-2.192, 7.008, 20.444], [-4.533, 10.116, 20.424], [-2.968, 1.557, 20.458], [-2.588, 4.281, 20.4], [-4.914, 7.422, 20.424], [0.49, 6.603, 20.467], [-1.811, 9.683, 20.45], [-0.252, 1.2, 20.414]]}}], "notes_on_the_results": {"notes": ["in cells 1 and 2 the two interfaces together are rich in the semiconductor's anions, as the search could choose among a face's endings and add atoms; a real contact with fewer to draw on could have another barrier", "in 1 of its 2 cells the two crystals have mixed, so the interface isn't abrupt: the barrier there is that of the mixed layer found, and not of the contact's own crystal and face, and the interface energy includes the heat of that reaction, as far as this thin cell and short search let it go", "the search could add or remove atoms at the chemical potentials given, as if from a reservoir, and the interface energy includes what that gained; had the two crystals been their only source, with pure elements left over, the same cells would give 0.98 J/m², or less if those elements reacted in turn"]}, "run_times": ["structure search with the learned potential PET-MAD, 3 runs (124 to 163 atoms): 707 to 946 s each on 16 vCPUs (AMD EPYC).", "r²SCAN relaxation in our DFT code, 2 runs (124 to 163 atoms): 89 to 453 s each on 16 vCPUs (AMD EPYC, Intel Xeon).", "r²SCAN single point in our DFT code (124 atoms): 491 s on 16 vCPUs (AMD EPYC).", "r²SCAN single point in our DFT code (163 atoms): 281 s on 16 vCPUs (AMD EPYC)."]}